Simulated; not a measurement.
{"formula": "C10H13Cl2N3O4", "space_group": "P-1", "property": "effective masses", "method": {"name": "r²SCAN+rVV10 without spin–orbit coupling or phonons, as the bare bands' conductivity masses, averaged over each edge's carriers at 300 K", "program": "The DFT code and BoltzTraP2 26.3.1"}, "notes": ["A carrier's mass is the harmonic mean over directions.", "The distance to the next band is the least at one k-point, among the states within 0.1 eV of the edge.", "A density-of-states mass gives the effective density of states at 300 K, and can lie under the conductivity mass where a band isn't parabolic.", "Coordinates of k are in the reciprocal axes of the conventional cell.", "The remaining notes are on the crystal's structure and ground state.", "In a crystal of molecules, the gap in r²SCAN+rVV10 was typically 35 to 45% narrower than by G₀W₀ in our tests."], "structure": {"cell": {"a": 8.028, "b": 8.365, "c": 9.868, "alpha": 85.34, "beta": 74.97, "gamma": 74.5}, "sites": [["C", "2i", 0.0017, 0.2412, 0.4887], ["C", "2i", 0.0501, 0.8339, 0.6085], ["C", "2i", 0.091, 0.0687, 0.2742], ["C", "2i", 0.1246, 0.676, 0.3988], ["C", "2i", 0.1915, 0.3312, 0.9869], ["C", "2i", 0.2301, 0.8231, 0.5925], ["C", "2i", 0.3069, 0.6639, 0.3784], ["C", "2i", 0.2963, 0.1606, 0.9233], ["C", "2i", 0.3556, 0.7378, 0.4802], ["C", "2i", 0.4442, 0.3554, 0.8218], ["H", "2i", 0.0542, 0.3611, 0.9783], ["H", "2i", 0.1419, 0.2303, 0.4764], ["H", "2i", 0.1095, 0.8696, 0.9], ["H", "2i", 0.1502, 0.8583, 0.0466], ["H", "2i", 0.1944, 0.3372, 0.096], ["H", "2i", 0.2261, 0.1189, 0.8569], ["H", "2i", 0.2729, 0.8818, 0.6665], ["H", "2i", 0.259, 0.5676, 0.9159], ["H", "2i", 0.3214, 0.0667, 1.0037], ["H", "2i", 0.4, 0.1911, 0.2177], ["H", "2i", 0.4252, 0.8958, 0.2071], ["H", "2i", 0.4332, 0.4572, 0.2433], ["H", "2i", 0.4124, 0.7805, 0.8726], ["O", "2i", 0.0406, 0.0053, 0.1852], ["O", "2i", 0.1874, 0.8006, 0.9566], ["O", "2i", 0.2511, 0.0558, 0.2742], ["O", "2i", 0.463, 0.2735, 0.1725], ["N", "2i", 0.2888, 0.4433, 0.8989], ["N", "2i", 0.4331, 0.5772, 0.2649], ["N", "2i", 0.4617, 0.1939, 0.8388], ["Cl", "2i", 0.0551, 0.5875, 0.278], ["Cl", "2i", 0.4212, 0.2783, 0.5338]], "relaxed_in": "r²SCAN+rVV10", "starting_structure": "a measured one from the Crystallography Open Database"}, "values": {"electron_mass_mₑ": 8.0, "electron_masses_by_direction_mₑ": {"at 6° from [1−10]": 4.9, "at 4° from [110]": 7.1, "at 3° from the normal to the ab plane": 30}, "electron_density_of_states_mass_mₑ": 5.7, "effective_density_of_conduction_states_at_300_K_per_cm3": 3.4e+20, "conduction_bottom_at": "zone-boundary point k = (0, 0.5, 0)", "distance_to_the_next_conduction_band_eV": 0.07, "hole_mass_mₑ": 9.3, "hole_masses_by_direction_mₑ": {"at 9° from [1−10]": 4.5, "at 12° from the normal to the ab plane": 14, "at 13° from [110]": 31}, "hole_density_of_states_mass_mₑ": 10, "effective_density_of_valence_states_at_300_K_per_cm3": 8e+20, "valence_top_at": "zone-boundary point k = (0.5, 0, 0)", "distance_to_the_next_valence_band_eV": 0.0}, "ground_state": {"method": "r²SCAN+rVV10", "program": "dft", "energy_above_hull_meV_per_atom": 228, "magnetic_order": "none"}, "notes_on_the_results": {"notes": ["The remaining notes are on the crystal's structure and ground state.", "Its volume ends 8% smaller than in the measured structure from which it began. The calculation leaves out thermal and zero-point expansion."], "on_the_method": {"known_error": "We have no test on crystals of molecules or on bands as narrow as its electrons' and holes', whose masses depend strongly on the functional, and whose real carriers often hop as small polarons."}}, "run_times": {"this_property": ["r²SCAN+rVV10 single point with band energies, 5 runs (64 atoms, 18 k-points): from 31 s (bands at 41 k-points) to 2.4 min (bands at 320 k-points) on 16 vCPUs (Intel Xeon), summing to 6.0 min.", "BoltzTraP2, band interpolation and Boltzmann transport (64 atoms, 8 bands, 349 irreducible k-points): 5 s on 4 vCPUs (Intel Xeon).", "Together these used 96 vCPU-minutes."]}}